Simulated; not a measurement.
{"formula": "LaPd2O4", "space_group": "I4_1/a", "property": "magnetocrystalline anisotropy and orbital moments", "method": {"name": "r²SCAN with spin–orbit coupling, by second variation with a local stand-in for r²SCAN's exchange–correlation kernel in the spins' response", "program": "dft", "known_error": "On 20 ferromagnetic metals in our tests, given their measured structures and orders, it had the measured easy direction for 15 and the anisotropy constant within a factor of two for 10, but another order can reverse its sign."}, "notes": ["These values belong to the calculated collinear order, which may well not be the real one, and another order would have others.", "The finest k-mesh has 1,960 points, with 107 empty bands and a smearing of 0.1 eV.", "The remaining notes are on the crystal's structure and ground state.", "Without a U, r²SCAN can turn an insulating oxide or halide with moments into a metal.", "r²SCAN can give a metal moments that are too large, or that the real one lacks, and can choose the wrong order."], "caution": "The crystal's structure or ground state is in some doubt; see the notes after the results.", "structure": {"origin_choice": 2, "cell": {"a": 5.942, "c": 10.296}, "sites": [["La", "4a", 0, 0.25, 0.125], ["Pd", "8d", 0, 0, 0.5], ["O", "16f", 0.1496, 0.0432, 0.3265]], "relaxed_in": "r²SCAN", "starting_structure": "a calculated one from the Materials Project"}, "values": {"anisotropy_constant_MJ_per_m3": null}, "ground_state": {"method": "r²SCAN", "program": "dft", "energy_above_hull_meV_per_atom": 0, "magnetic_order": "ferromagnetic", "kind_of_order_is_decided_in_this_method": false}, "notes_on_the_results": {"notes": ["None of the figures below is given as a value, since it is an oxide or a halide that comes out as a metal, which is often false and then spoils the anisotropy.", "Spin–orbit coupling is added to the collinear state by second variation. In r²SCAN the spin moments within atomic spheres are Pd 0.11, O 0.03 μB. The net spin moment gives μ₀M = 0.05 T.", "The spins come out lying in the plane at right angles to c. Along c they cost 0.0027 meV per magnetic atom more, so K = −0.010 MJ/m³, to within about 0.066 from the k-points and their smearing.", "Orbital moments within atomic spheres, in second variation, with the spins along c and then along a, and positive where parallel to the atom's spin: Pd 0.027 and 0.020 μB.", "The remaining notes are on the crystal's structure and ground state.", "The magnetic order is undecided, since the lowest states are too close to rank with confidence."]}, "run_times": {"this_property": ["r²SCAN single point with force-theorem magnetic anisotropy, 2 runs (14 atoms, 245 k-points, spin-polarised): 60 s and 90 s (1,960-point k-mesh for the non-self-consistent bands) on 16 vCPUs (AMD EPYC).", "pymatgen, Ewald sums of magnetic dipoles: 1 s on 4 vCPUs (Intel Xeon).", "Together these used 40 vCPU-minutes."]}}